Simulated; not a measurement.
{"formula": "CsAsSe2", "space_group": "P2_1/c", "property": "Bader charges", "method": {"name": "r²SCAN+rVV10, with Bader's analysis of the density", "program": "our DFT code", "known_error": "In our tests on over 100 crystals, our DFT code's and VASP's mean charges of an element differed by 0.01 e in the median, and by about 0.3 e at most, in perchlorates, where our DFT code's match a calculation with all the electrons."}, "notes": ["Sites are numbered by element in the order of the structure's list, and are given only where an element's atoms differ by 0.05 e or more.", "A Bader charge is not an oxidation state: in a salt it's usually smaller, and in an alloy it also counts how the atoms share the space.", "Our own script averages the atoms' charges, and gives any maximum of the density on a bond between two like atoms of a non-metal or metalloid to those atoms.", "The remaining notes are on the crystal's structure and ground state.", "The gap in r²SCAN+rVV10 is typically 20 to 30% too narrow, by our tests."], "values": {"mean_charges_e": {"Cs": 0.8, "As": 0.46, "Se": -0.63}, "charges_of_unlike_sites_e": {"Se1": -0.76, "Se2": -0.54, "Se3": -0.52, "Se4": -0.71}, "mean_basin_volumes_Å3": {"Cs": 37.9, "As": 22.7, "Se": 36.6}}, "structure": {"cell": {"a": 7.15, "b": 14.701, "c": 11.251, "beta": 115.14}, "sites": [["Cs", "4e", 0.1879, 0.2012, 0.0433], ["Cs", "4e", 0.2854, 0.6068, 0.0675], ["As", "4e", 0.0352, 0.5106, 0.3291], ["As", "4e", 0.4179, 0.5605, 0.6584], ["Se", "4e", 0.1689, 0.094, 0.3538], ["Se", "4e", 0.2175, 0.1014, 0.7508], ["Se", "4e", 0.307, 0.6234, 0.4367], ["Se", "4e", 0.32, 0.6758, 0.7612]], "relaxed_in": "r²SCAN+rVV10", "starting_structure": "a measured one from the Crystallography Open Database"}, "ground_state": {"method": "r²SCAN+rVV10", "program": "our DFT code", "energy_above_hull_meV_per_atom": 0, "magnetic_order": "none"}, "run_times": {"this_property": ["Our DFT code, r²SCAN+rVV10 single point with Bader charges (32 atoms, 40 k-points): 67 s on 16 vCPUs (Intel Xeon)."]}}